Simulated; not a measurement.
{"formula": "Ca3LaZn4", "space_group": "P4/mmm", "property": "Bader charges", "method": {"name": "r²SCAN, with Bader's analysis of the density", "program": "our DFT code", "known_error": "In our tests on over 100 crystals, our DFT code's and VASP's mean charges of an element differed by 0.01 e in the median, and by about 0.3 e at most, in perchlorates, where our DFT code's match a calculation with all the electrons."}, "notes": ["Sites are numbered by element in the order of the structure's list, and are given only where an element's atoms differ by 0.05 e or more.", "A Bader charge is not an oxidation state: in a salt it's usually smaller, and in an alloy it also counts how the atoms share the space.", "Our own script averages the atoms' charges, and gives any maximum of the density on a bond between two like atoms of a non-metal or metalloid to those atoms.", "Electrons between the atoms, as in an electride, count as an atom's unless the density has a maximum there."], "caution": "The crystal's structure or ground state is in some doubt; see the notes after the results.", "values": {"mean_charges_e": {"Ca": 1.29, "La": 1.11, "Zn": -1.25}, "charges_of_unlike_sites_e": {"Zn1": -1.3, "Zn2": -1.2}, "mean_basin_volumes_Å3": {"Ca": 15.5, "La": 25.7, "Zn": 31.9}}, "structure": {"cell": {"a": 3.681, "c": 14.751}, "sites": [["Ca", "1a", 0, 0, 0], ["Ca", "2g", 0, 0, 0.2455], ["La", "1b", 0, 0, 0.5], ["Zn", "2h", 0.5, 0.5, 0.1221], ["Zn", "2h", 0.5, 0.5, 0.369]], "relaxed_in": "r²SCAN", "starting_structure": "a guess, made by putting other elements into a known structure and scaling its cell"}, "ground_state": {"method": "r²SCAN", "program": "our DFT code", "energy_above_hull_meV_per_atom": 31, "magnetic_order": "ferromagnetic", "kind_of_order_is_decided_in_this_method": false}, "notes_on_the_results": {"notes": ["The remaining notes are on the crystal's structure and ground state.", "Another structure of this formula, one from Alexandria in space group P4/mmm too but with its atoms arranged differently, lies 17 meV per atom below the crystal.", "The magnetic order is undecided, since a rougher run with opposed spins, which are slight within the atomic spheres, ended near or below parallel spins and wasn't followed up. DFT often gives a metal weak moments that the real one lacks, so this one's may not be real."]}, "run_times": {"this_property": ["Our DFT code, r²SCAN single point with Bader charges (8 atoms, 484 k-points, spin-polarised): 1.8 min on 4 vCPUs (Intel Xeon)."]}}